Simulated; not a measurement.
{"material": "Mo₀.₂₅W₀.₇₅S₂ on WS₂", "family": "stacked monolayers of transition-metal dichalcogenides", "design": {"first": "WS2", "second": "Mo0.25W0.75S2"}, "what": "The band offsets of one monolayer on another. The barrier for an electron is the second sheet's conduction edge less the first's, and for a hole the first's valence edge less the second's. Where a sheet's two faces are of different elements, the one named last faces the other sheet. A polar sheet's free structure may be given either way up. No sheet's stability was tested. Structures are Cartesian, in Å.", "method": "Each free sheet is relaxed in r²SCAN+rVV10 within its structure type, after a rough relaxation in PBEsol. Its band edges against the vacuum are HSE06's, with r²SCAN's shift by spin–orbit coupling. A slightly strained common cell, relaxed in r²SCAN+rVV10, adds the dipole that joining makes. It stands for a twisted or incommensurate stack, on which the spacing and binding depend. The sheets' mixing of states and screening of each other are left out, as are excitons, and an alloy is one ordered cell. All is in VASP, without spin polarisation.", "check_against_measurements": {"summary": "Five measured barriers for electrons, all between dichalcogenides of Mo, W or Pt, were missed by 0.07 eV on average, and the difference between two that share a sheet by 0.13 eV, against 0.29 for predicting no change. Three are differences of excitons' energies that neglect their binding, so are probably too small (Baranowski 2017, Catanzaro 2023, Zhao 2024), one is converted from a valence offset (Li 2021, with Goryca 2019's gaps), and the only one from tunnelling spectra was missed by 0.26 eV (Zhang 2025). No polar sheet, no sheet of Zr, Hf or Pd, and no gap or binding energy was checked.", "properties": {"barrier for electrons": {"bar": "missed, with only five measured junctions and four independent changes, where it asks for six of each (their error in a change was 0.13 eV, against 0.29 for predicting none)", "least_change_taken_as_resolved": "0.3 eV"}}, "failed": {"barrier for holes": "an error in a change of 1.12 eV, against a bar of 0.35 and 1.07 for predicting no change, mostly through three doubtful measurements among nine"}}, "caution": "Some of these results are doubtful; see the notes after them.", "first": {"name": "WS2", "formula": "WS2", "structure_type": "trigonal prisms, like MoS₂", "edges_against_the_facing_vacuum_eV": {"r2SCAN": {"valence": -5.894, "conduction": -3.929}, "HSE06": {"valence": -6.093, "conduction": -3.777}, "HSE06_with_spin_orbit_shift": {"valence": -5.878, "conduction": -3.834}}, "edges_in_this_cell's_zone": ["K", "K"], "gap_eV": 2.044, "least_direct_gap_eV": 2.044, "vacuum_rise_from_far_to_facing_side_eV": -0.0, "before_relaxing": {"symbols": ["S", "W", "S"], "cell": [[3.1702, 0.0, 0.0], [-1.5851, 2.745474, 0.0], [0.0, 0.0, 17.166287]], "positions": [[0.0, 1.830316, 7.0], [0.0, 0.0, 8.583144], [0.0, 1.830316, 10.166287]]}, "relaxed": {"symbols": ["S", "W", "S"], "cell": [[3.173337, 0.0, 0.0], [-1.586668, 2.74819, 0.0], [0.0, 0.0, 17.126216]], "positions": [[-0.0, 1.832127, 7.0], [-0.0, 0.0, 8.563108], [-0.0, 1.832127, 10.126216]]}}, "second": {"name": "Mo0.25W0.75S2", "formula": "MoW3S8", "structure_type": "trigonal prisms, with the metals ordered in a 2×2 cell", "edges_against_the_facing_vacuum_eV": {"r2SCAN": {"valence": -5.96, "conduction": -4.065}, "HSE06": {"valence": -6.17, "conduction": -3.912}, "HSE06_with_spin_orbit_shift": {"valence": -5.996, "conduction": -3.948}}, "edges_in_this_cell's_zone": ["K", "K"], "gap_eV": 2.048, "least_direct_gap_eV": 2.048, "vacuum_rise_from_far_to_facing_side_eV": -0.0, "before_relaxing": {"symbols": ["S", "Mo", "S", "S", "W", "S", "S", "W", "S", "S", "W", "S"], "cell": [[6.3142, 0.0, 0.0], [-3.1571, 5.468258, 0.0], [0.0, 0.0, 17.153204]], "positions": [[-0.0, 1.822753, 7.0], [0.0, 0.0, 8.576602], [-0.0, 1.822753, 10.153204], [-1.57855, 4.556881, 7.0], [-1.57855, 2.734129, 8.576602], [-1.57855, 4.556881, 10.153204], [3.1571, 1.822753, 7.0], [3.1571, 0.0, 8.576602], [3.1571, 1.822753, 10.153204], [1.57855, 4.556881, 7.0], [1.57855, 2.734129, 8.576602], [1.57855, 4.556881, 10.153204]]}, "relaxed": {"symbols": ["S", "Mo", "S", "S", "W", "S", "S", "W", "S", "S", "W", "S"], "cell": [[6.348721, 0.0, 0.0], [-3.17436, 5.498154, 0.0], [0.0, 0.0, 17.122658]], "positions": [[-0.0, 1.835131, 7.0], [-0.0, 0.0, 8.561329], [-0.0, 1.835131, 10.122658], [-1.58509, 4.580588, 7.0], [-1.58176, 2.752206, 8.561329], [-1.58509, 4.580588, 10.122658], [3.17436, 1.832718, 7.002283], [-0.0, 5.491895, 8.561329], [3.17436, 1.832718, 10.120376], [1.58509, 4.580588, 7.0], [1.58176, 2.752206, 8.561329], [1.58509, 4.580588, 10.122658]]}}, "alignment": "type II, with electrons in Mo₀.₂₅W₀.₇₅S₂ and holes in WS₂, 1.94 eV apart", "barriers_from_first_into_second_eV": {"electron": -0.101, "hole": 0.104}, "stack": {"principal_strains": [[-0.0193, -0.0193], [0.0204, 0.0204]], "spacing_A": 3.413, "rigid_binding_meV_per_A2": 17.97, "rise_of_second_sheet_by_the_dipole_eV": 0.014, "before_relaxing": {"symbols": ["S", "W", "S", "S", "W", "S", "S", "W", "S", "S", "W", "S", "S", "W", "S", "S", "W", "S", "S", "W", "S", "S", "W", "S", "S", "W", "S", "S", "W", "S", "S", "W", "S", "S", "W", "S", "S", "W", "S", "S", "Mo", "S", "S", "W", "S", "S", "W", "S", "S", "W", "S", "S", "Mo", "S", "S", "W", "S", "S", "W", "S", "S", "W", "S", "S", "Mo", "S", "S", "W", "S", "S", "W", "S", "S", "W", "S"], "cell": [[11.221176, 0.0, 0.0], [5.610589, 9.717825, 0.0], [0.0, 0.0, 23.650874]], "positions": [[9.926426, 7.724425, 7.0], [8.631675, 8.9703, 8.563108], [9.926426, 7.724425, 10.126216], [12.947512, 6.9769, 7.0], [11.652761, 8.222775, 8.563108], [12.947512, 6.9769, 10.126216], [4.747422, 6.229375, 7.0], [14.673847, 7.47525, 8.563108], [4.747422, 6.229375, 10.126216], [7.768508, 5.48185, 7.0], [6.473756, 6.727725, 8.563108], [7.768508, 5.48185, 10.126216], [10.789594, 4.734325, 7.0], [9.494842, 5.9802, 8.563108], [10.789594, 4.734325, 10.126216], [2.589503, 3.9868, 7.0], [12.515928, 5.232675, 8.563108], [2.589503, 3.9868, 10.126216], [5.610589, 3.239275, 7.0], [4.315837, 4.48515, 8.563108], [5.610589, 3.239275, 10.126216], [8.631675, 2.49175, 7.0], [7.336923, 3.737625, 8.563108], [8.631675, 2.49175, 10.126216], [11.652761, 1.744225, 7.0], [10.358009, 2.9901, 8.563108], [11.652761, 1.744225, 10.126216], [3.45267, 0.9967, 7.0], [2.157919, 2.242575, 8.563108], [3.45267, 0.9967, 10.126216], [6.473756, 0.249175, 7.0], [5.179005, 1.49505, 8.563108], [6.473756, 0.249175, 10.126216], [15.105431, 9.219475, 7.0], [8.200091, 0.747525, 8.563108], [15.105431, 9.219475, 10.126216], [6.905341, 8.47195, 7.0], [0.0, 0.0, 8.563108], [6.905341, 8.47195, 10.126216], [12.467506, 5.02678, 16.650874], [11.531177, 6.64855, 15.089545], [12.467506, 5.02678, 13.528216], [4.04793, 3.409275, 16.650874], [3.112101, 5.023382, 15.089545], [4.04793, 3.409275, 13.528216], [9.660981, 3.409275, 16.648591], [3.112101, 1.795169, 15.089545], [9.660981, 3.409275, 13.530498], [1.24633, 1.791771, 16.650874], [11.537564, 3.409276, 15.089545], [1.24633, 1.791771, 13.528216], [6.856918, 1.787505, 16.650874], [5.920588, 3.409275, 15.089545], [6.856918, 1.787505, 13.528216], [9.658518, 0.17, 16.650874], [8.722689, 1.784107, 15.089545], [9.658518, 0.17, 13.528216], [4.050393, 0.17, 16.648591], [14.333278, 8.273719, 15.089545], [4.050393, 0.17, 13.530498], [12.467507, 8.270321, 16.650874], [5.926975, 0.17, 15.089545], [12.467507, 8.270321, 13.528216], [6.856918, 8.266055, 16.650874], [0.31, 0.17, 15.089545], [6.856918, 8.266055, 13.528216], [9.658518, 6.648551, 16.650874], [8.72269, 8.262657, 15.089545], [9.658518, 6.648551, 13.528216], [4.050393, 6.648551, 16.648591], [8.72269, 5.034444, 15.089545], [4.050393, 6.648551, 13.530498], [6.856918, 5.031046, 16.650874], [5.926976, 6.648551, 15.089545], [6.856918, 5.031046, 13.528216]]}, "relaxed": {"symbols": ["S", "W", "S", "S", "W", "S", "S", "W", "S", "S", "W", "S", "S", "W", "S", "S", "W", "S", "S", "W", "S", "S", "W", "S", "S", "W", "S", "S", "W", "S", "S", "W", "S", "S", "W", "S", "S", "W", "S", "S", "Mo", "S", "S", "W", "S", "S", "W", "S", "S", "W", "S", "S", "Mo", "S", "S", "W", "S", "S", "W", "S", "S", "W", "S", "S", "Mo", "S", "S", "W", "S", "S", "W", "S", "S", "W", "S"], "cell": [[11.221176, 0.0, 0.0], [5.610589, 9.717825, 0.0], [0.0, 0.0, 23.665964]], "positions": [[9.926862, 7.724087, 7.000797], [8.632394, 8.97122, 8.584668], [9.927655, 7.726908, 10.170774], [12.946733, 6.976624, 7.000963], [11.653297, 8.222967, 8.586565], [12.948033, 6.974188, 10.172509], [4.747235, 6.22915, 7.000995], [14.673497, 7.473743, 8.585044], [4.749832, 6.227638, 10.168691], [7.768172, 5.48191, 7.001057], [6.474433, 6.727306, 8.584307], [7.771484, 5.48341, 10.170708], [10.789499, 4.735002, 7.001048], [9.49526, 5.980813, 8.586092], [10.788594, 4.735246, 10.173271], [2.589388, 3.98646, 7.001352], [12.515689, 5.232107, 8.586639], [2.588232, 3.986839, 10.173209], [5.610478, 3.239179, 7.001094], [4.315609, 4.484389, 8.586266], [5.611306, 3.239588, 10.173283], [8.63137, 2.491836, 7.001464], [7.337173, 3.737704, 8.586682], [8.630996, 2.490685, 10.172465], [11.652214, 1.743549, 7.000613], [10.356813, 2.990746, 8.58595], [11.649725, 1.744093, 10.168418], [3.452668, 0.996677, 7.001219], [2.156971, 2.243042, 8.585692], [3.450273, 0.999095, 10.17058], [6.473787, 0.249341, 7.001415], [5.178995, 1.495109, 8.586869], [6.47301, 0.248117, 10.173455], [15.105828, 9.219471, 7.000383], [8.199283, 0.747179, 8.586146], [15.10447, 9.216542, 10.167452], [6.904825, 8.472468, 7.0], [-0.00095, 9.4e-05, 8.584332], [6.905071, 8.472938, 10.164016], [12.468623, 5.025137, 16.665099], [11.531159, 6.648384, 15.123397], [12.468898, 5.025594, 13.579445], [4.04564, 3.409228, 16.665137], [3.110822, 5.022098, 15.122967], [4.046633, 3.408926, 13.580355], [9.66126, 3.409395, 16.66192], [3.112494, 1.796441, 15.124112], [9.662007, 3.409592, 13.583729], [1.24757, 1.793535, 16.665728], [11.54, 3.409787, 15.123166], [1.251641, 1.793698, 13.584133], [6.858131, 1.785892, 16.665212], [5.920109, 3.408991, 15.124539], [6.857961, 1.78657, 13.57994], [9.6565, 0.169931, 16.665761], [8.721822, 1.7839, 15.123799], [9.657008, 0.173806, 13.58526], [4.050548, 0.169848, 16.662157], [14.332265, 8.275818, 15.124143], [4.052848, 0.167876, 13.585759], [12.468919, 8.272051, 16.6654], [5.92947, 0.170175, 15.12375], [12.468027, 8.273559, 13.580711], [6.858048, 8.264458, 16.665964], [0.310263, 0.170524, 15.125386], [6.857746, 8.26289, 13.588239], [9.656365, 6.64852, 16.665421], [8.722506, 8.260714, 15.124155], [9.655824, 6.645615, 13.581641], [4.050583, 6.648587, 16.662273], [8.721929, 5.035453, 15.123628], [4.047668, 6.650603, 13.587445], [6.858177, 5.033016, 16.665635], [5.928316, 6.648054, 15.124585], [6.855477, 5.030663, 13.58279]]}}, "notes_on_the_results": {"warnings": ["One barrier is too near zero for this method to settle the type of alignment."]}, "run_times": ["r²SCAN+rVV10 relaxation of a free sheet in VASP, on 10×10 k-points (3 atoms): 177 s on 16 vCPUs (AMD EPYC).", "r²SCAN and HSE06 bands of a free sheet in VASP, on 18×18 k-points (3 atoms): 328 s on 16 vCPUs (AMD EPYC).", "r²SCAN bands of a free sheet with spin–orbit coupling in VASP, on 36×36 k-points (3 atoms): 400 s on 16 vCPUs (AMD EPYC).", "r²SCAN+rVV10 relaxation of a free sheet in VASP, on 5×5 k-points (12 atoms): 1,694 s on 16 vCPUs (AMD EPYC).", "r²SCAN and HSE06 bands of a free sheet in VASP, on 6×6 k-points (12 atoms): 238 s on 60 vCPUs (Intel Xeon).", "r²SCAN bands of a free sheet with spin–orbit coupling in VASP, on 6×6 k-points (12 atoms): 165 s on 60 vCPUs (Intel Xeon).", "r²SCAN+rVV10 search for the stack's spacing in VASP, on 2×2 k-points (75 atoms): 1,117 s on 16 vCPUs (Intel Xeon).", "r²SCAN+rVV10 relaxation of the stack in VASP, on 2×2 k-points (75 atoms): 2,565 s on 16 vCPUs (AMD EPYC).", "r²SCAN+rVV10 energy and dipole of the stack in VASP, on 2×2 k-points (75 atoms): 2,432 s on 16 vCPUs (AMD EPYC).", "r²SCAN+rVV10 energy and dipole of the stack's lower sheet in VASP, on 2×2 k-points (39 atoms): 710 s on 16 vCPUs (AMD EPYC).", "r²SCAN+rVV10 energy and dipole of the stack's upper sheet in VASP, on 2×2 k-points (36 atoms): 629 s on 16 vCPUs (AMD EPYC)."]}